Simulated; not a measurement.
{"material": "amorphous Si₆₈P₁₇Al₁₅ oxide", "nominal_atomic_percent": {"Al": 4.98, "O": 66.78, "P": 5.65, "Si": 22.59}, "how_its_cells_were_made": "The learned potential PET-MAD-S 1.6 cooled 6 melts of about 98 atoms (starting temperature 3900 to 4500 K) at 87 to 99 K/ps, with its pressure corrected to DFT's, to 45% of their starting temperature, and then to 300 K in a few ps. VASP, in r²SCAN+rVV10 without spin, then relaxed each glass's atoms and volume at 0 K. Springs kept the hot anions from pairing. So fast a quench leaves more disorder than a real glass has, and the composition may really crystallise or unmix.", "cell": "Number 3 of 6. One cell's values scatter about the glass's.", "atoms_in_the_cell": {"Al": 6, "O": 68, "P": 6, "Si": 22}, "structure": {"method": "A learned potential's quench, last relaxed in r²SCAN+rVV10 by our DFT code.", "cubic_cell_side_angstrom": 11.154, "positions_angstrom": {"Al": [[11.12, 10.02, 5.96], [0.2, 7.56, 3.41], [3.01, 5.06, 7.86], [4.88, 7.54, 11.1], [5.67, 5.64, 4.12], [7.85, 10.63, 9.33]], "O": [[0.76, 9.17, 4.39], [9.43, 9.55, 5.74], [1.97, 8.18, 9.24], [5.17, 2.46, 6.1], [1.14, 7.91, 1.93], [9.99, 2.89, 5.32], [7.85, 5.61, 1.66], [4.68, 8.53, 9.74], [10.03, 6.71, 2.77], [9.94, 2.26, 7.8], [3.91, 6.55, 7.79], [8.5, 5.52, 9.0], [8.31, 8.97, 9.73], [5.24, 2.67, 10.56], [9.95, 0.61, 1.09], [10.71, 6.95, 8.79], [1.26, 0.24, 0.78], [6.53, 6.31, 7.41], [4.17, 1.03, 1.35], [1.11, 7.14, 6.82], [8.93, 4.8, 4.01], [5.23, 8.52, 6.62], [0.2, 9.67, 7.66], [3.42, 9.96, 8.0], [9.2, 9.26, 1.13], [10.85, 9.28, 10.29], [7.17, 10.2, 5.03], [1.03, 0.31, 9.42], [5.03, 1.51, 8.3], [0.45, 1.39, 2.89], [3.96, 3.81, 8.5], [5.24, 5.58, 2.26], [2.06, 4.89, 6.26], [4.96, 0.01, 6.33], [3.59, 3.63, 1.17], [5.93, 3.96, 4.15], [1.72, 5.55, 8.89], [2.78, 10.74, 3.19], [0.31, 2.49, 0.55], [10.7, 5.32, 6.04], [8.62, 0.75, 6.09], [2.75, 6.0, 1.97], [9.27, 2.64, 10.39], [8.0, 10.97, 2.65], [10.67, 4.78, 10.36], [7.59, 1.22, 8.86], [3.07, 8.11, 3.39], [9.51, 7.01, 11.01], [2.94, 10.31, 10.51], [6.59, 3.84, 8.51], [9.7, 0.13, 9.18], [4.41, 5.85, 10.99], [7.64, 11.08, 11.11], [6.75, 6.93, 3.59], [4.75, 6.21, 5.41], [3.02, 9.55, 5.55], [1.07, 6.42, 4.45], [2.91, 1.45, 6.81], [0.04, 0.59, 5.92], [4.21, 1.84, 3.78], [3.48, 8.16, 0.94], [2.77, 1.7, 10.53], [8.25, 4.54, 6.55], [7.64, 10.08, 7.51], [9.85, 4.14, 1.61], [6.76, 1.52, 4.16], [5.38, 10.69, 3.16], [6.3, 7.67, 0.92]], "P": [[0.99, 5.89, 5.88], [4.36, 1.38, 6.9], [0.14, 1.23, 1.48], [8.22, 10.4, 6.17], [2.62, 7.55, 1.99], [2.02, 0.36, 10.58]], "Si": [[5.11, 6.89, 6.81], [6.84, 11.13, 3.72], [9.82, 6.03, 9.76], [11.01, 10.31, 9.06], [7.44, 5.06, 7.87], [5.52, 2.5, 4.51], [8.59, 10.77, 1.17], [9.41, 8.61, 10.81], [2.4, 9.47, 4.1], [5.26, 3.02, 8.95], [9.44, 4.39, 5.47], [10.25, 3.56, 0.15], [9.08, 1.72, 9.06], [4.21, 9.74, 6.62], [3.27, 9.12, 9.34], [9.21, 5.35, 2.51], [4.01, 5.18, 1.21], [1.14, 6.98, 8.51], [10.04, 1.61, 6.28], [6.66, 6.61, 2.03], [4.01, 2.28, 0.35], [4.1, 0.5, 2.88]]}}, "density": {"method": "The volume that VASP's r²SCAN+rVV10 gave after the learned potential's quench.", "known_error": "It was 4% from the measured density (root mean square) in 45 oxide glasses and dense films.", "g_per_cm3": 2.46}, "thermal_conductivity": {"method": "Calculated by the harmonic theory of Allen and Feldman, in r²SCAN+rVV10 without spin, by our plane-wave PAW DFT code. That relaxed the cell's atoms again at its volume, to 0.003 eV/Å, and found its force constants by perturbation theory, at 500 eV and Γ. They were interpolated to 4×4×4 wavevectors, with the long-ranged forces of the Born charges. A mode's diffusivity sums its couplings to the others by the heat flux, and we gave that sum's delta function a Gaussian's standard deviation of 1.5 meV, which is four spacings of the lower half of the modes. The modes have Bose–Einstein statistics, and the structure is frozen at every temperature. Anharmonicity, the long free paths of sound waves, any electrons' heat and a film's interfaces are left out.", "known_error": "It usually reads low, and it failed its check on films. For about 55 bulk oxide glasses at room temperature, it gave a median 0.8 of the measured value, and 0.65 to 1.1 for eight in ten. About a quarter of those were measured as diffusivities, which we multiplied by our own heat capacities. For 19 oxide and nitride films the median was 0.8 too, but that range was 0.5 to 1.6, and it predicted the changes between one laboratory's films no better than assuming none. In–Zn and In–Ga–Zn oxides read 0.45 to 0.75, and no oxide of Hf or Zr could be checked. Other temperatures are nearly unchecked, and the cold values can be much lower still, as Si₃N₄'s was at 100 K.", "at_300_k_w_per_m_k": 0.799, "along_x_y_and_z_at_300_k_w_per_m_k": [0.71, 0.831, 0.857], "by_temperature_w_per_m_k": {"100 K": 0.385, "150 K": 0.541, "200 K": 0.653, "250 K": 0.736, "300 K": 0.799, "400 K": 0.888, "500 K": 0.945, "600 K": 0.983}}, "dielectric_response": {"method": "Perturbation theory in r²SCAN+rVV10 by our DFT code, on a shifted 2×2×2 mesh, with the ions' part from the harmonic modes at Γ. One soft mode can dominate that part in a cell.", "known_error": "These weren't themselves checked against measurements. In 356 oxide cells both constants were a median 2% above those of a method in VASP, whose static constant erred by about 25% against measured oxides. That one was 1.6 to 1.8 times too high for five of nine films with much La or Zr, and only 0.4 to 0.6 of the four highest measured constants, those of Nb₂O₅, SrTa₂O₆, LaLuO₃ and a bismuth borate.", "electronic_dielectric_constant": 2.3, "static_dielectric_constant": 4.33, "mean_born_charges_e": {"Al": 2.68, "O": -1.58, "P": 3.4, "Si": 3.24}}, "run_times": ["r²SCAN+rVV10 relaxation, perturbation theory with a field and Allen–Feldman sums in our DFT code (102 atoms): 459 s on 16 vCPUs (AMD EPYC)."]}